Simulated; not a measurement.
{"formula": "Sr3Fe2TeO9", "space_group": "P-3c1", "property": "Bader charges", "method": {"name": "r²SCAN+U (U = 2.5 eV on Fe), with Bader's analysis of the density", "program": "our DFT code", "known_error": "In our tests on over 100 crystals, our DFT code's and VASP's mean charges of an element differed by 0.01 e in the median, and by about 0.3 e at most, in perchlorates, where our DFT code's match a calculation with all the electrons."}, "notes": ["A Bader charge is not an oxidation state: in a salt it's usually smaller, and in an alloy it also counts how the atoms share the space.", "Our own script averages the atoms' charges, and gives any maximum of the density on a bond between two like atoms of a non-metal or metalloid to those atoms.", "The values leave out spin–orbit coupling.", "The remaining notes are on the crystal's structure and ground state.", "In our tests on oxides, the gap in r²SCAN with a U missed measured ones by 0.5 eV on average, and was about as often too wide as too narrow.", "r²SCAN+U can choose the wrong magnetic order, or give one to a crystal that really has none."], "values": {"mean_charges_e": {"Sr": 1.64, "Fe": 1.91, "Te": 3.42, "O": -1.35}, "mean_basin_volumes_Å3": {"Sr": 15.7, "Fe": 7.5, "Te": 8.2, "O": 12.8}}, "structure": {"cell": {"a": 5.596, "c": 13.686}, "sites": [["Sr", "2a", 0, 0, 0.25], ["Sr", "4d", "1/3", "2/3", 0.0886], ["Fe", "4d", "1/3", "2/3", 0.3246], ["Te", "2b", 0, 0, 0], ["O", "6f", 0.4642, 0, 0.25], ["O", "12g", 0.1238, 0.3227, 0.9197]], "relaxed_in": "r²SCAN+U (U = 2.5 eV on Fe)", "starting_structure": "a calculated one from the Open Quantum Materials Database"}, "ground_state": {"method": "r²SCAN+U", "program": "our DFT code", "energy_above_hull_meV_per_atom": 0, "magnetic_order": "antiferromagnetic"}, "run_times": {"this_property": ["Our DFT code, r²SCAN+U single point with Bader charges (30 atoms, 144 k-points, spin-polarised): 57 s on 16 vCPUs (AMD EPYC)."]}}